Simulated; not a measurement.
{"formula": "KBr", "space_group": "Fm-3m", "property": "relaxed structure and ground state", "method": {"name": "B3LYP", "program": "dft", "in_general": "The crystal is relaxed with density functional theory in a plane-wave PAW code, using B3LYP, a hybrid functional that was fitted to molecules, with a fifth of exact exchange, with spin. DFT starts from a learned potential's guess (PET-MAD or PET-OMat) where that lies near the starting structure, and from the starting structure too where the guess goes far. A few collinear magnetic orders are tried wherever a moment survives, and the relaxation keeps the starting symmetry unless such an order lowers it. All this is at 0 K, for perfectly ordered crystals, without zero-point energy, spin–orbit coupling, a Hubbard U or long-range dispersion forces. Here r²SCAN relaxes each crystal first and searches its magnetic orders. B3LYP then relaxes it again on a coarser k-mesh, and its energy is corrected to the usual mesh by the change that r²SCAN shows between the two. In HSE06, where we tested it, that leaves an error of about 2 meV per atom in an insulator, and up to 20 in a metal. Where both functionals give a crystal no moments and a gap of over 0.15 eV, and r²SCAN shows that the coarser mesh displaces its structure, that is corrected in the same way."}, "structure": {"cell": {"a": 6.743}, "sites": [["K", "4a", 0, 0, 0], ["Br", "4b", 0.5, 0.5, 0.5]], "relaxed_in": "B3LYP", "starting_structure": "a measured one from the Crystallography Open Database", "before_relaxation": {"space_group": "Fm-3m", "cell": {"a": 6.585}, "sites": [["K", "4a", 0, 0, 0], ["Br", "4b", 0.5, 0.5, 0.5]]}}, "values": {"volume_Å3_per_atom": 38.32, "density_g_per_cm3": 2.58, "formation_energy_eV_per_atom": -1.99, "band_gap_eV": 5.72, "least_direct_gap_eV": 5.72, "magnetic_order": "none"}, "measured": ["Measured at an unlisted temperature: a = 6.600 Å (Wyckoff, Crystal Structures, volume 1, 1963; COD 9008650). The relaxed volume is 6.6% larger.", "The calculation began from the structure of COD 9009734 (the Crystallography Open Database).", "That cell is probably in kX units, and so 0.2% too short, which makes its volume 0.6% too small."], "notes_on_the_results": {"notes": ["Relaxed KBr: space group Fm-3m, 2 atoms in the primitive cell, 38.32 Å³ per atom, 2.58 g/cm³", "Neighbours: K has 6 Br at 3.37 Å [KBr₆ octahedron]. Br has 6 K at 3.37 Å.", "Formation energy: −1.990 eV per atom, from bcc K (space group Im-3m) and solid Br₂ (space group Cmce).", "Magnetism: no moments.", "r²SCAN had relaxed the crystal to 36.09 Å³ per atom.", "Band gap (B3LYP): 5.72 eV, direct, at Γ. On this structure r²SCAN's gap is 4.90 eV, and direct."]}, "run_times": {"this_calculation": ["r²SCAN single point, 3 runs (2 atoms): from 1 s (5×5×5 k-mesh, spin-polarised) to 2 s (4×4×4 k-mesh) on 4 vCPUs, summing to 4 s.", "r²SCAN relaxation, 2 runs (2 atoms): 2 s (5×5×5 k-mesh, 4 steps) and 2 s (8×8×8 k-mesh, 2 steps) on 4 vCPUs.", "B3LYP relaxation (2 atoms, 4×4×4 k-mesh, 5 steps): 30 s on 16 vCPUs (Intel Xeon).", "r²SCAN single point with band energies, 2 runs (2 atoms, 5×5×5 k-mesh): 1 s (bands at 47 k-points) and 1 s (bands at 2 k-points) on 4 vCPUs (Intel Xeon 6975P-C).", "B3LYP single point (2 atoms, 4×4×4 k-mesh): 13 s on 16 vCPUs (Intel Xeon).", "Together these used 12 vCPU-minutes."]}}